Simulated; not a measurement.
{"formula": "Pu3GeC", "space_group": "P6_3/mmc", "property": "orbital make-up of the electronic states", "method": {"name": "r²SCAN, with Löwdin's projections of the states", "program": "our DFT code", "known_error": "In our tests on 61 crystals, our DFT code and VASP agreed within 0.05 eV on a centre and 1 point on a share nine times in ten, but another choice of orbitals often changes a share by 10 to 60% of itself, and typically moves a centre by 0.1 eV, or by 0.3 for an early metal's d and 0.7 for a metal's p."}, "notes": ["Our DFT code projects the states on free atoms' orbitals, made orthogonal by Löwdin's method, and our own script averages over energy, so counts and shares are approximate.", "A shell's centre is the mean energy of the middle 80% of its filled states, over all its element's atoms, and its marks are the means around their 10% and 90% points. Its count includes its share of the bonds, so a formally empty shell has one too.", "Energies are from the Fermi level, and states are counted down to −12 eV, or −17 for Pu 6d, Ge 4s, Ge 4p and C 2p. A shell may have gaps between its marks, so its centre is a mean and needn't be a level. Weight in a distant band can pull a mark far out, and the centre too.", "In reality the 5f states of Pu are much changed by spin–orbit coupling and by correlation, which are left out, so their figures are only a rough guide.", "Densities of states are of both spins, and are converged to about 5%, except beside narrow peaks and in dips. Those at the Fermi level are averaged over about 0.1 eV, so beside a steep edge they take in its tail.", "The rest of the states lies in shells that aren't named, such as most elements' outer s, or in no orbital, as between the atoms. Most metals' empty p shells aren't projected on, so their neighbours' counts and shares take in part of that weight.", "The d shell of Pu is wide enough to take in part of the neighbours' states, so its weight in the filled states and at the Fermi level can be too high.", "The remaining notes are on the crystal's structure and ground state.", "A partly filled 5f shell has several states in r²SCAN, and a calculation can end in one that is up to 0.1 eV per atom above the lowest, with another gap and another ranking of the magnetic orders. In our tests, r²SCAN's volumes for metals with moments on plutonium ran from 6% too small to 10% too large.", "The ground state's moments on plutonium are the spins alone, without the orbital moments that spin–orbit coupling brings. The real moments on plutonium, and their order, may be quite different, and in many such metals they vanish.", "DFT can miss strong correlation in the 5f bands of plutonium, so the real states at the Fermi level may be quite different.", "r²SCAN can give a metal moments that are too large, or that the real one lacks, and can choose the wrong order."], "caution": "The crystal's structure or ground state is in some doubt; see the notes after the results.", "structure": {"cell": {"a": 6.457, "c": 5.886}, "sites": [["Pu", "6h", 0.8292, 0.6584, 0.25], ["Ge", "2c", "1/3", "2/3", 0.25], ["C", "2a", 0, 0, 0]], "relaxed_in": "r²SCAN", "starting_structure": "a guess, made by putting other elements into another crystal's structure, and relaxing or resizing it with learned potentials"}, "values": {"filled_shells": {"Pu 6d": {"electrons_per_atom": 2.1, "centre_eV": null, "lower_mark_eV": null, "upper_mark_eV": -1.0}, "Pu 5f": {"electrons_per_atom": 5.3, "centre_eV": -1.31, "lower_mark_eV": -2.3, "upper_mark_eV": -0.6}, "Ge 4s": {"electrons_per_atom": 1.2, "centre_eV": -8.09, "lower_mark_eV": -8.5, "upper_mark_eV": -6.1}, "Ge 4p": {"electrons_per_atom": 2.6, "centre_eV": -1.91, "lower_mark_eV": -3.3, "upper_mark_eV": -1.0}, "C 2p": {"electrons_per_atom": 2.8, "centre_eV": -3.0, "lower_mark_eV": -4.1, "upper_mark_eV": -1.7}}, "states_at_the_fermi_level_per_eV_per_atom": 0.93, "mean_states_per_eV_per_atom_in_ranges_from_the_fermi_level": {"−1.5 to 0 eV": 1.82, "−0.3 to 0 eV": 0.65, "0 to 0.3 eV": 1.96, "0 to 1.5 eV": 1.33}, "shares_at_the_fermi_level_percent": {"Pu 5f": 87, "Pu 6d": 8, "Ge 4p": 1, "C 2p": 1, "the rest": 1}, "states_at_the_fermi_level_per_eV_per_atom_of_its_element": {"Pu 6d": 0.13, "Pu 5f": 1.36, "Ge 4s": 0.012, "Ge 4p": 0.069, "C 2p": 0.064}}, "ground_state": {"method": "r²SCAN", "program": "our DFT code", "energy_above_hull_meV_per_atom": 0, "magnetic_order": "ferromagnetic"}, "notes_on_the_results": {"notes": ["Part of Pu 6d lies far down, among the s bands, which pull its lower mark down to −8.7 eV, and can pull its centre too, which comes out at −3.00 eV, so neither is given as a value.", "Within 1.5 eV of the Fermi level the density of states, per eV and atom and averaged over about 0.1 eV, is highest (3.58) at −1.35 eV. It stays above half of that from −1.68 to −0.73 eV, which reaches beyond those 1.5 eV. Within 1.5 eV of the Fermi level it is lowest (0.21) at −0.35 eV.", "The remaining notes are on the crystal's structure and ground state.", "Spin–orbit coupling takes the ground state's density of states at the Fermi level from 0.93 to 1.14 per eV per atom. So large a change may come from a sharp peak, and is then unreliable."]}, "run_times": {"this_property": ["Our DFT code, r²SCAN single point with density of states (10 atoms, 294 k-points, 1,584-point k-mesh for the density of states, spin-polarised): 71 s on 16 vCPUs (Intel Xeon)."]}}